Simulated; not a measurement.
{"molecule": "AlCl2(NHMe)", "what": "The cross section and rate for the ionisation of dichloro(methylamido)aluminium by electrons, with its polarisability, in the gas", "formula": "CH4AlCl2N", "ligands": {"NHMe": "methylamido"}, "about": "Each species is calculated as one molecule in vacuum, in its lowest form found. Molecules are chosen to fill series, and some have never been made.", "series": ["The ions of MCl2(NHMe), in the gas", "The ions of Al(NHMe)X2, in the gas", "The ions of AlCl2X, in the gas", "The ions of AlClₙ(NHMe), in the gas"], "method": {"structure": "The lowest form found of the neutral, a singlet, from starts that the learned potential OrbMol-v2 proposed. It was relaxed in ωB97X-D3(BJ), in PySCF.", "cross_section": "The binary-encounter-Bethe (BEB) model of Kim and Rudd (Phys. Rev. A 50, 3954), a formula with no fitted constant, on the binding and kinetic energies of Hartree–Fock orbitals from PySCF 2.15.1. Those are in def2-TZVP. The level with the largest share (99%) of the orbital that ωB97X-D3(BJ)'s ion lacks is moved to ωB97M-V's vertical ionisation energy, as is any that lies above that, and the others keep Hartree–Fock's energies, which are often too deep. The rates depend strongly on those levels, so they're rougher than the peak. It's the total over all the ions that a collision gives, but leaves out excitation followed by autoionisation. Orbitals of like energies are listed together. Atoms beyond Ne have that basis uncontracted, and SBKJC core potentials, after Huo and Kim (Chem. Phys. Lett. 319, 576). Ionisation from those cores is left out.", "on_G₀W₀'s_levels": "The same sum, on ωB97X-D3(BJ)'s orbitals in that basis, with their binding energies from PySCF's G₀W₀ (density-fitted, by analytic continuation), and with no level moved. Each estimates a band of the photoelectron spectrum, without spin–orbit coupling, though beyond about 20 eV a real band often breaks up into satellites. Levels that DFT puts deeper than 40 eV only keep DFT's energies, and are marked so. A level's make-up is Löwdin's, in the free atoms' orbitals.", "dipole_and_polarisability": "ωB97M-V without its VV10 term, in PySCF, with all electrons in x2c-TZVPPall and diffuse functions. The polarisability is the electronic part alone, from the dipole in small static fields."}, "checks_against_measurements": ["On 13 measured peak cross sections of main-group molecules (etchants, CO2 and halides of Si, Ga, Ge and Sn), BEB on Hartree–Fock's levels is off by a mean of 1.54 Å² (20.6%), and it misses the limits that were set beforehand (20% in values, 50% in their differences, and 85% of those with the right sign). Its mean signed error is -9.8%, and its largest is 3.71 Å². Its differences between related molecules are 38% off, and 10 of the 11 that are clearly not zero have the right sign. On those 13, BEB on G₀W₀'s levels is off by 22.7%, and misses the limits too. On 7 more (alcohols, oxides of nitrogen and C2H2), which are too few to judge, the two are off by 12.5% and 20.6%, or 16.1% and 19.5% with a rough value for SiMe4.", "The rates, and the cross sections away from the peak, aren't checked.", "On 240 measured photoelectron bands up to 20 eV, of 50 small closed-shell molecules with no metal (matched in order), G₀W₀ is off by a mean of 0.24 eV (1.6%) and at most 1.0 eV, which passes the limit of 3% that was set beforehand. On 58 measured first bands of closed shells, many with heavy atoms, G₀W₀ is off by a mean of 0.15 eV (1.3%) and at most 0.5 eV, which passes the limit of 3% that was set beforehand. Radicals' aren't checked.", "On 16 measured polarisabilities (of hydrides, halides, three metallocenes and OsO4), ωB97M-V is off by a mean of 0.31 Å³ (3.6%), which passes the limit of 6% that was set beforehand, as do its trends. It had no case like this one, so this counts as unchecked."], "vertical_ionisation_energy_eV": {"ωB97M-V": 9.52, "PBE0-D3(BJ)": 9.37, "r²SCAN-D4": 9.25, "B2GP-PLYP-D3(BJ)": 9.52, "CCSD(T)": 9.63}, "Hartree–Fock_orbitals_[binding_eV,kinetic_eV,electrons]": [[10.6, 38.3, 2, "moved to the ionisation energy"], [12.6, 23.2, 4], [13.0, 24.3, 2], [13.2, 21.1, 2], [13.8, 31.8, 2], [14.1, 23.5, 2], [15.3, 25.8, 2], [16.2, 26.9, 2], [16.4, 31.7, 2], [18.2, 29.9, 2], [24.5, 38.1, 2], [29.5, 14.5, 4], [31.7, 46.8, 2], [306.3, 436.0, 2], [423.0, 601.8, 2]], "BEB_cross_section_Å²": {"10 eV": 0.0625, "12 eV": 0.337, "15 eV": 1.58, "20 eV": 4.8, "30 eV": 9.26, "50 eV": 12.9, "70 eV": 13.6, "100 eV": 13.1, "200 eV": 10.2, "500 eV": 5.91, "1000 eV": 3.56}, "its_peak": {"eV": 72, "Å²": 13.6}, "BEB_rate_coefficient_for_Maxwellian_electrons_m³_per_s": {"kT = 2 eV": {"value": 2.6e-16, "with_the_methods'_highest_and_lowest_ionisation_energies": [2.5e-16, 2.8e-16]}, "kT = 3 eV": {"value": 2.3e-15, "with_the_methods'_highest_and_lowest_ionisation_energies": [2.3e-15, 2.4e-15]}, "kT = 5 eV": {"value": 1.7e-14, "with_the_methods'_highest_and_lowest_ionisation_energies": [1.6e-14, 1.7e-14]}, "kT = 10 eV": {"value": 9.2e-14, "with_the_methods'_highest_and_lowest_ionisation_energies": [9.1e-14, 9.3e-14]}}, "on_G₀W₀'s_levels": {"G₀W₀_levels_[binding_eV,kinetic_eV,electrons,make-up]": [[9.8, 39.1, 2, "75% N 2p"], [11.9, 24.1, 2, "97% Cl 3p"], [12.2, 22.9, 2, "99% Cl 3p"], [12.4, 25.6, 2, "85% Cl 3p"], [12.6, 21.1, 2, "86% Cl 3p"], [13.1, 31.9, 2, "25% H 1s, 24% N 2p"], [13.5, 23.6, 2, "90% Cl 3p"], [14.5, 26.8, 2, "43% Cl 3p, 21% C 2p"], [15.3, 27.3, 2, "53% C 2p, 28% H 1s"], [15.4, 31.1, 2, "32% N 2p, 25% Cl 3p"], [16.9, 29.9, 2, "45% N 2p, 22% C 2p"], [22.1, 39.3, 2, "34% H 1s, 31% C 2s"], [25.1, 14.7, 4, "84% Cl 3s"], [27.4, 47.2, 2, "49% N 2s"], [280.3, 435.5, 2, "99% C 1s", "DFT's"], [391.9, 601.4, 2, "100% N 1s", "DFT's"]], "BEB_cross_section_Å²": {"10 eV": 0.0236, "12 eV": 0.281, "15 eV": 1.94, "20 eV": 5.54, "30 eV": 10.4, "50 eV": 14.2, "70 eV": 14.8, "100 eV": 14.2, "200 eV": 11.0, "500 eV": 6.33, "1000 eV": 3.8}, "its_peak": {"eV": 70, "Å²": 14.8}, "BEB_rate_coefficient_for_Maxwellian_electrons_m³_per_s": {"kT = 2 eV": 2.9e-16, "kT = 3 eV": 2.7e-15, "kT = 5 eV": 1.9e-14, "kT = 10 eV": 1e-13}, "agreement": "Its first level, at 9.80 eV, is 3% above ωB97M-V's vertical ionisation energy. Its peak is 9% above that on Hartree–Fock's levels, and its rate at kT = 3 eV is 15% above theirs."}, "in_ωB97M-V": {"dipole_moment_D": 2.34, "mean_polarisability_Å³": 10.7}, "atoms_in_ωB97X-D3(BJ)_Å": "Al 0.000 0.000 0.000; Cl 0.467 1.049 1.736; Cl -1.430 -1.512 0.064; C 0.604 -0.233 -2.809; N 0.800 0.388 -1.505; H 1.525 -0.691 -3.184; H -0.148 -1.021 -2.731; H 0.251 0.487 -3.554; H 1.490 1.125 -1.526", "run_times": ["ωB97X-D3(BJ) relaxations of a neutral species, with its vibrations, and its single points in four functionals and with spin–orbit coupling, and its ions at that structure, its Hartree–Fock orbitals and its dipole in small fields, in PySCF (9 atoms): 433 s on 4 vCPUs (AMD EPYC).", "ωB97X-D3(BJ) single points of a neutral and its cation, with the neutral's Hartree–Fock orbitals and G0W0 levels, in PySCF (9 atoms): 63 s on 4 vCPUs (Intel Xeon)."]}